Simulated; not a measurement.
{"formula": "ZrFe6Ge6", "space_group": "P6/mmm", "property": "magnetic ground state among collinear orders", "method": {"name": "r²SCAN", "program": "dft", "known_error": "On metals of V to Ni other than oxides and halides in our tests, it told rightly whether a magnet has a net moment or is an antiferromagnet in 82 of 96, made strong magnets' net moments 14% too large on average, and gave moments to 13 of 22 that have no magnetic order. Its competing phases and elements may have used one too. Put on one zero, their energies agreed within 0.13 meV per atom in nine of ten, but about one magnetic run in fifty ended in another state."}, "notes": ["The moments are spins alone, and a site's is that within a sphere whose radius is about 0.4 of its atom's shortest bond.", "r²SCAN can give a metal moments that are too large, or that the real one lacks, and can choose the wrong order."], "caution": "Some of these results are doubtful; see the notes after them.", "values": {"magnetic_order": "antiferromagnetic", "kind_of_order_is_decided_in_this_method": true, "net_moment_μB_per_formula_unit": 0.0, "site_moments_μB": {"Fe": [2.54, -2.54]}, "list_of_orders": [{"order": "the ground state's order (spins opposed in none of the Fe–Fe pairs at 2.53 Å and all at 4.09 Å)", "energy_meV_per_magnetic_atom": -29}, {"order": "spins opposed in none of the Fe–Fe pairs at 2.53 Å and half at 4.09 Å", "energy_meV_per_magnetic_atom": -14.6}, {"order": "parallel spins", "energy_meV_per_magnetic_atom": 0}, {"order": "spins opposed in 1/3 of the Fe–Fe pairs at 2.53 Å and 2/3 at 4.09 Å", "energy_meV_per_magnetic_atom": 114}]}, "structure": {"cell": {"a": 5.071, "c": 8.113}, "sites": [["Zr", "1a", 0, 0, 0], ["Fe", "6i", 0.5, 0, 0.2504], ["Ge", "2c", "1/3", "2/3", 0], ["Ge", "2d", "1/3", "2/3", 0.5], ["Ge", "2e", 0, 0, 0.339]], "relaxed_in": "r²SCAN", "starting_structure": "a calculated one from the Materials Project"}, "measured": ["The measured magnetic order is antiferromagnetic, in an A-type pattern (quoted by Minch et al., arXiv:2608.05469, 2026).", "A real order can be non-collinear, or repeat over a longer distance than any of the few arrangements that are calculated."], "ground_state": {"method": "r²SCAN", "program": "dft", "energy_above_hull_meV_per_atom": 0}, "notes_on_the_results": {"notes": ["By their coarse meshes of k-points, the list's energies can be several meV off.", "Spins are parallel out to 2.54 Å, and opposed in all of the Fe–Fe pairs at 4.06 Å and in none at 4.39 Å. The spins form alternating (001) layers, 4.1 Å apart.", "This is the lowest state found from 14 collinear starts. The list's distances and energies, per Fe, are from rougher runs with fewer k-points, on the structure relaxed from parallel spins. With the two compared states relaxed and with the full k-points, this state lies 33 meV per Fe below parallel spins. The list leaves out further states, from −1.1 up."]}}